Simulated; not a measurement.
{"formula": "C18H12CuKN2O2", "space_group": "P-1", "property": "spin–orbit splittings at the band edges", "method": {"name": "r²SCAN with spin–orbit coupling", "program": "dft", "known_error": "In our tests on 11 semiconductors with no atom heavier than tellurium, r²SCAN's split-off energies were typically 5% under the measured ones (in Carrier and Wei, arXiv:cond-mat/0403409), while its gaps are usually too narrow, and its spin splittings have had only one test against measurement (Sakano et al., arXiv:1205.3005)."}, "notes": ["The bands, and so the gap, were made self-consistent with spin–orbit coupling, with no atom moved.", "The crystal has an inversion, which with time reversal keeps every level twofold, so no band's spins are split.", "Coordinates of k are in the reciprocal axes of the conventional cell.", "The remaining notes are on the crystal's structure and ground state.", "r²SCAN binds monovalent Cu in oxides too weakly against divalent Cu and the metal, by about 0.1 eV for each Cu atom in our test against measurement. So it makes Cu₂O unstable against CuO and Cu, though the real one is stable.", "r²SCAN+rVV10 puts Cu's and Ag's filled d levels too high, so such a compound's gap is typically 0.6 to 1.1 eV too narrow, and can close."], "structure": {"cell": {"a": 7.269, "b": 10.277, "c": 10.845, "alpha": 72.31, "beta": 71.39, "gamma": 80.5}, "sites": [["K", "2i", 0.2396, 0.0781, 0.4853], ["Cu", "2i", 0.3267, 0.8218, 0.3399], ["C", "2i", 0.0066, 0.4455, 0.7635], ["C", "2i", 0.0423, 0.309, 0.266], ["C", "2i", 0.08, 0.4433, 0.1878], ["C", "2i", 0.0841, 0.7184, 0.603], ["C", "2i", 0.1357, 0.4671, 0.6315], ["C", "2i", 0.1723, 0.603, 0.5508], ["C", "2i", 0.1848, 0.9974, 0.1186], ["C", "2i", 0.1839, 0.1114, 0.0081], ["C", "2i", 0.2372, 0.3593, 0.5756], ["C", "2i", 0.297, 0.7354, 0.8984], ["C", "2i", 0.3047, 0.8523, 0.789], ["C", "2i", 0.3172, 0.207, 0.9698], ["C", "2i", 0.36, 0.3895, 0.4463], ["C", "2i", 0.3831, 0.5264, 0.3721], ["C", "2i", 0.415, 0.7129, 0.9815], ["C", "2i", 0.4416, 0.0717, 0.1556], ["C", "2i", 0.4325, 0.9531, 0.7591], ["C", "2i", 0.4501, 0.1908, 0.0452], ["O", "2i", 0.1227, 0.8418, 0.5277], ["O", "2i", 0.4491, 0.0623, 0.6574], ["N", "2i", 0.2949, 0.6311, 0.4221], ["N", "2i", 0.3111, 0.9762, 0.1896], ["H", "2i", -0.0247, 0.342, 0.8238], ["H", "2i", 0.0819, 0.9201, 0.1507], ["H", "2i", 0.0763, 0.123, 0.9552], ["H", "2i", 0.1077, 0.2235, 0.224], ["H", "2i", 0.1798, 0.4583, 0.0867], ["H", "2i", 0.194, 0.6615, 0.9166], ["H", "2i", 0.21, 0.8643, 0.726], ["H", "2i", 0.2243, 0.2544, 0.6382], ["H", "2i", 0.3179, 0.2961, 0.8846], ["H", "2i", 0.4075, 0.6219, 0.0655], ["H", "2i", 0.4472, 0.3109, 0.4002], ["H", "2i", 0.4797, 0.5512, 0.2702]], "relaxed_in": "r²SCAN+rVV10", "starting_structure": "a measured one from the Crystallography Open Database"}, "values": {"r²SCAN_gap_without_the_coupling_eV": 1.4, "r²SCAN_gap_with_the_coupling_eV": 1.39, "valence_top_at": "zone-boundary point k = (0.5, 0, 0.5)", "conduction_bottom_at": "Γ", "valence_spin_splitting_meV": 0, "valence_spin_splitting_coefficient_α_eV_Å": 0, "conduction_spin_splitting_meV": 0, "conduction_spin_splitting_coefficient_α_eV_Å": 0}, "ground_state": {"method": "r²SCAN+rVV10", "program": "dft", "energy_above_hull_meV_per_atom": 196, "magnetic_order": "none"}, "notes_on_the_results": {"notes": ["Without the coupling, neither edge is a threefold level that lies clear of the other bands, so no split-off energy is given.", "The remaining notes are on the crystal's structure and ground state.", "Its volume ends 6% smaller than in the measured structure from which it began. The calculation leaves out thermal and zero-point expansion."]}, "run_times": {"this_property": ["r²SCAN single point, 2 runs (72 atoms): 16 s (18 k-points) and 30 s (60 k-points) on 16 vCPUs (AMD EPYC).", "r²SCAN single point with band energies, 2 runs (72 atoms, 18 k-points): 21 s (bands at 29 k-points) and 44 s (bands at 83 k-points) on 16 vCPUs (AMD EPYC).", "r²SCAN+SOC single point with band energies (72 atoms, 18 k-points, with a search for the band edges over many further k-points): 43 s on 16 vCPUs (AMD EPYC).", "Together these used 41 vCPU-minutes."]}}